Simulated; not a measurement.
{"formula": "TlScF4", "space_group": "C2/c", "property": "relaxed structure and formation energy", "method": {"name": "r²SCAN", "program": "our DFT code", "known_error": "On oxides and halides in our tests, it missed measured formation enthalpies by 0.07 eV per atom and volumes by 1% on average. Its competing phases and elements may have used any of our builds. Put on one zero, their energies agreed within 0.13 meV per atom in nine of ten, but about one magnetic run in fifty ended in another state."}, "notes": ["A learned potential took the relaxation's first steps, and DFT finished it. No distortion of lower symmetry was looked for, except any that an order of spins or orbitals brings, so the crystal may be unstable against one.", "The values with spin–orbit coupling rest on a further run, with no atom moved. All the others leave it out. In our tests on six compounds, our DFT code and VASP differed by 0.01 eV per atom on average in the coupling's effect on the formation energy.", "The hull is built from a list of measured and predicted phases of these elements, in the same method. Most of those were relaxed by a learned potential and then loosely by DFT, which in a few left the potential's cell as it was.", "In our tests the cohesive energies of 22 transition metals missed by 0.4 eV per atom on average, and a compound carries its elements' errors in proportion.", "Without spin–orbit coupling, which lowers free atoms of Tl, Pb, Bi and Po, the cohesive energy is too high.", "A label such as F1 counts that element's sites, in the structure's order.", "Our list of phases has no other structure of this formula, so none was compared.", "The gap of a halide in r²SCAN is typically 25 to 35% too narrow, by our tests.", "With spin–orbit coupling a gap in r²SCAN is usually too narrow, so it needn't be nearer the real one than the gap without."], "structure": {"cell": {"a": 13.614, "b": 5.314, "c": 5.691, "beta": 107.24}, "sites": [["Tl", "4e", 0, 0.2343, 0.25], ["Sc", "4c", 0.25, 0.25, 0], ["F", "8f", 0.1076, 0.3761, 0.9308], ["F", "8f", 0.2093, 0.0472, 0.6802]], "relaxed_in": "r²SCAN", "before_relaxation": {"source": "a calculated one from the Alexandria database", "space_group": "C2/c", "cell": {"a": 13.846, "b": 5.439, "c": 5.851, "beta": 105.54}, "sites": [["Tl", "4e", 0, 0.2456, 0.25], ["Sc", "4c", 0.25, 0.25, 0], ["F", "8f", 0.1086, 0.3703, 0.929], ["F", "8f", 0.2118, 0.0224, 0.7064]]}}, "values": {"formation_energy_eV_per_atom": -3.505, "energy_above_hull_meV_per_atom": 0, "cohesive_energy_eV_per_atom": 5.11, "band_gap_eV": 4.94, "gap_is_direct": false, "least_direct_gap_eV": 5.02, "density_g_per_cm3": 5.5, "volume_Å3_per_atom": 16.38, "magnetic_order": "none", "formation_energy_with_spin_orbit_eV_per_atom": -3.473, "band_gap_with_spin_orbit_eV": 4.69, "least_direct_gap_with_spin_orbit_eV": 4.82, "dimensions_of_bonding": 3, "is_polar": false, "nearest_neighbours_Å": {"Sc–F": 1.98, "Tl–F": 2.57}, "neighbours": {"Tl": "4 F (2 at 2.57 and 2 at 2.75 Å) [TlF₄, all to one side, with angles of 72, 73, 82 and 148°]", "Sc": "6 F (2 at 1.98 and 4 at 2.05 Å) [ScF₆ octahedron]", "F1": "1 Sc at 1.98 Å and 2 Tl at 2.57 and 2.75 Å", "F2": "2 Sc at 2.05 Å (144° apart)"}, "shortest_distances_of_other_pairs_Å": {"Tl–Tl": 3.78, "Sc–Sc": 3.89}, "lowest_mixture_of_other_formulas": [{"formula": "TlSc2F7", "space_group": "Cmmm", "share_of_atoms": 0.556, "formation_energy_eV_per_atom": -3.82, "structure_is_from": "Alexandria"}, {"formula": "Tl2ScF5", "space_group": "C2/c", "share_of_atoms": 0.444, "formation_energy_eV_per_atom": -3.112, "structure_is_from": "Alexandria"}], "energy_above_that_mixture_meV_per_atom": 0}, "notes_on_the_results": {"notes": ["Through its 4 F, Tl shares edges with 2 Tl, and corners with 4 Sc. Through its 6 F, Sc shares corners with 4 Tl and 4 Sc (Sc–F–Sc 144°).", "The formation energy is relative to hcp Tl, hcp Sc (ferromagnetic in r²SCAN, unlike the real metal; the moments lower that metal by about 40 meV per Sc atom) and F₂ molecules.", "No moments survive from a start with parallel spins.", "The band gap is indirect, from Γ to a point near k = (0.46, 0.52, −0.43). The least direct gap lies at Γ. Here k is in the reciprocal axes of the conventional cell."]}, "run_times": {"relaxation_and_ground_state": ["The learned potential PET-MAD, first guess at the structure, which DFT may not use (12 atoms): 12 s on 4 vCPUs (Intel Xeon).", "Our DFT code, r²SCAN single point, 2 runs (12 atoms): 6 s (32 k-points) and 13 s (48 k-points, spin-polarised) on 4 vCPUs (Intel Xeon).", "Our DFT code, r²SCAN relaxation (12 atoms, 48 k-points, 7 steps): 14 s on 4 vCPUs (AMD EPYC).", "Our DFT code, r²SCAN relaxation (12 atoms, 200 k-points, 2 steps): 7 s on 16 vCPUs (Intel Xeon).", "Our DFT code, r²SCAN single point with band energies (12 atoms, 48 k-points, bands at 86 k-points): 7 s on 16 vCPUs (Intel Xeon).", "Our DFT code, r²SCAN single point with band energies, 2 runs (12 atoms, 48 k-points): 10 s (bands at 18 k-points) and 10 s (bands at 15 k-points) on 4 vCPUs (Intel Xeon).", "Our DFT code, r²SCAN+SOC single point with band energies, 2 runs (12 atoms, 32 k-points): 6 s (bands at 11 k-points) and 10 s (with a search for the band edges over many further k-points) on 16 vCPUs (Intel Xeon).", "Together these used 12 vCPU-minutes."]}}